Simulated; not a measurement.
{"formula": "RbYCuBr6", "space_group": "P1", "property": "relaxed structure and formation energy", "method": {"name": "r²SCAN+rVV10", "program": "dft"}, "notes": ["The hull is built from a list of measured and predicted phases of these elements, in the same method. Most of those were relaxed by a learned potential and then loosely by DFT, which in a few left the potential's cell as it was.", "In our tests the cohesive energies of 22 transition metals missed by 0.4 eV per atom on average, and a compound carries its elements' errors in proportion.", "A label such as Br1 counts that element's sites, in the structure's order.", "The formation energy is relative to bcc Rb, hcp Y (ferromagnetic in r²SCAN+rVV10, unlike the real metal; the moments lower that metal by about 40 meV per Y atom), fcc Cu and solid Br₂.", "Our list of phases has no other structure of this formula, so none was compared.", "Its gap is called direct or indirect in the zone of the magnetic cell, which is twice as large as the crystal's primitive cell and folds its bands.", "Without a U, the gap in r²SCAN+rVV10 of a compound with moments on an open d shell can be several times too narrow.", "r²SCAN+rVV10 can choose the wrong magnetic order, or give one to a crystal that really has none."], "structure": {"cell": {"a": 6.728, "b": 6.791, "c": 7.277, "alpha": 93.52, "beta": 96.54, "gamma": 111.75}, "sites": [["Rb", "1a", 0, 0, 0], ["Y", "1a", 0.3838, 0.6506, 0.5074], ["Cu", "1a", 0.759, 0.3264, 0.4588], ["Br", "1a", 0.0305, 0.5836, 0.2431], ["Br", "1a", 0.0755, 0.3108, 0.6515], ["Br", "1a", 0.4285, 0.9514, 0.7843], ["Br", "1a", 0.4615, 0.3573, 0.2546], ["Br", "1a", 0.6629, 0.9593, 0.3155], ["Br", "1a", 0.7071, 0.5502, 0.7122]], "relaxed_in": "r²SCAN+rVV10", "before_relaxation": {"source": "a calculated one from the Alexandria database", "space_group": "P1", "cell": {"a": 6.873, "b": 6.994, "c": 7.701, "alpha": 92.77, "beta": 95.03, "gamma": 113.28}, "sites": [["Rb", "1a", 0, 0, 0], ["Y", "1a", 0.3678, 0.6643, 0.5089], ["Cu", "1a", 0.7337, 0.3355, 0.4752], ["Br", "1a", 0.0303, 0.6073, 0.2617], ["Br", "1a", 0.0465, 0.3327, 0.6576], ["Br", "1a", 0.415, 0.9488, 0.7779], ["Br", "1a", 0.4467, 0.3695, 0.2809], ["Br", "1a", 0.6559, 0.9846, 0.3273], ["Br", "1a", 0.6798, 0.5634, 0.7052]]}}, "values": {"formation_energy_eV_per_atom": -1.503, "energy_above_hull_meV_per_atom": 56, "cohesive_energy_eV_per_atom": 3.53, "band_gap_eV": 0.92, "gap_is_direct": false, "least_direct_gap_eV": 1.01, "density_g_per_cm3": 3.91, "volume_Å3_per_atom": 33.88, "magnetic_order": "antiferromagnetic", "kind_of_order_is_decided_in_this_method": true, "net_moment_μB_per_formula_unit": 0.0, "dimensions_of_bonding": 3, "is_polar": true, "nearest_neighbours_Å": {"Cu–Br": 2.44, "Y–Br": 2.69, "Rb–Br": 3.36}, "neighbours": {"Rb": "8 Br at 3.36 to 4.16 Å [2 more Br at 4.89 to 4.96 Å]", "Y": "6 Br at 2.69 to 2.86 Å [YBr₆ octahedron, angles 76 to 112°]", "Cu": "5 Br at 2.44 to 2.73 Å", "Br1": "1 Cu at 2.73 Å, 1 Y at 2.76 Å and 2 Rb at 3.48 and 4.16 Å", "Br2, Br4, Br5 and Br6": "1 Cu at 2.44 to 2.46 Å, 1 Y at 2.81 to 2.86 Å and 1 Rb at 3.36 to 3.39 Å", "Br3": "1 Y at 2.69 Å and 2 Rb at 3.54 and 3.87 Å"}, "shortest_distances_of_other_pairs_Å": {"Y–Cu": 3.92}, "lowest_mixture_of_other_formulas": [{"formula": "RbY2Br7", "space_group": "Pnma", "share_of_atoms": 0.37, "formation_energy_eV_per_atom": -2.134, "structure_is_by_analogy": true}, {"formula": "CuBr2", "space_group": "C2/m", "share_of_atoms": 0.333, "formation_energy_eV_per_atom": -0.422, "structure_is_from": "the Materials Project"}, {"formula": "Rb2YBr5", "space_group": "Pnma", "share_of_atoms": 0.296, "formation_energy_eV_per_atom": -2.122, "structure_is_by_analogy": true}], "energy_above_that_mixture_meV_per_atom": 56}, "notes_on_the_results": {"notes": ["DFT reaches this structure both by itself and after a learned potential has taken the relaxation's first steps. No distortion of lower symmetry was looked for, except any that an order of spins or orbitals brings, so the crystal may be unstable against one.", "Through its 6 Br, Y shares edges with 2 Cu, and a corner with 1 Cu. Through its 5 Br, Cu shares edges with 2 Y, and a corner with 1 Y. That count leaves out Rb."], "on_the_method": {"known_error": "On compounds with a large volume per atom in our tests, it missed measured formation enthalpies by 0.06 eV per atom and volumes by 1.7% on average. Its competing phases and elements may have used any of our builds. Put on one zero, their energies agreed within 0.13 meV per atom in nine of ten, but about one magnetic run in fifty ended in another state."}}, "run_times": {"relaxation_and_ground_state": ["The learned potential PET-MAD, first guess at the structure, which DFT may not use (9 atoms): 12 s on 4 vCPUs (Intel Xeon).", "r²SCAN+rVV10 single point, 19 runs (spin-polarised): from 5 s (9 atoms, 36 k-points) to 46 s (9 atoms, 192 k-points) on 16 vCPUs, summing to 4.6 min.", "r²SCAN+rVV10 single point (9 atoms, 48 k-points, light settings): 17 s on 4 vCPUs (Intel Xeon).", "r²SCAN+rVV10 relaxation, 4 runs (9 atoms, spin-polarised): from 9 s (36 k-points, 2 steps) to 78 s (64 k-points, 11 steps) on 16 vCPUs, summing to 2.5 min.", "r²SCAN+rVV10 single point with band energies, 2 runs (18 atoms, 72 k-points, spin-polarised): 95 s (bands at 145 k-points) and 1.7 min (bands at 67 k-points) on 16 vCPUs (Intel Xeon).", "Together these used 2.8 vCPU-hours."]}}